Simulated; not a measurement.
{"formula": "LiCuO", "space_group": "I4/mmm", "property": "point defect", "of": {"defect": "interstitial Li"}, "method": {"name": "r²SCAN supercell at one k-point, searched from several starting structures in PBEsol, corrected for its size, and set against HSE06's band edges", "program": "VASP 6.6.1, with our DFT code for the band edges and the permittivity, and pydefect 0.10.1 for the correction"}, "notes": ["Charges from +1 to −1 were calculated, in a supercell of 96 atoms whose images lie 11.4 Å apart. There, at one mean-value k-point, away from Γ, VASP relaxed eleven defect structures with PBEsol, and then, with r²SCAN, the best at each charge that the defect held. A relaxation stops, often at its first step in the second functional, once it is predicted to gain under 4 meV more in the first or 8 meV in the second, and that gain is counted. One that runs out of steps may have up to 50 meV left. The size correction (after Kumagai and Oba) uses a static permittivity of 6.4 to 8.6 by axis.", "O₂ is taken as no richer than at 1000 K and 1 bar, and all else is at 0 K.", "Only its likeliest places were calculated, so a lower one may have been missed. Only the nearest neighbours are listed, so longer bonds may be left out.", "The remaining notes are on the crystal's structure and ground state.", "r²SCAN puts Cu's and Ag's filled d levels too high, so such a compound's gap is typically 0.8 to 1.5 eV too narrow, and can close."], "caution": "Some of these results are doubtful; see the notes after them.", "values": {"host_band_gap_eV": 2.29, "stable_charges": [1, 0], "further_charges_may_be_stable": true, "transition_levels": [{"charges": "+1/0", "above_valence_band_eV": 1.16, "below_conduction_band_eV": 1.13}], "formation_energy_with_fermi_level_at_valence_band_top_eV": {"+1": 0.38, "0": 1.54}, "formation_energy_with_fermi_level_in_mid_gap_eV": 1.53, "growth_for_these_energies": {"favours_the_defect": "most", "chemical_potentials_from_elements_at_0_K_eV": {"Li": -2.04}, "in_equilibrium_with": ["elemental Cu", "solid Li₂O from the Materials Project"]}, "opposite_growth": {"chemical_potentials_from_elements_at_0_K_eV": {"Li": -2.29}, "in_equilibrium_with": ["solid LiCu₂O₂ from the Materials Project"], "adds_to_formation_energy_eV": 0.26}, "unpaired_electrons": {"+1": 0, "0": 1}, "capture_of_a_carrier": {"charge_before": 0, "captures": "hole", "zero_phonon_line_eV": 1.16, "relaxation_energy_eV": 0.2, "mean_phonon_energy_meV": 59, "huang_rhys_factor": null, "classical_barrier_to_nonradiative_capture_eV": null, "emission_peak_if_radiative_eV": 0.96, "emission_width_at_300_K_eV": 0.28}}, "structure": {"cell": {"a": 8.394, "c": 3.824}, "sites": [["Li", "8i", 0.3518, 0, 0], ["Cu", "8h", 0.3412, 0.3412, 0], ["O", "8j", 0.1904, 0.5, 0]], "relaxed_in": "r²SCAN", "starting_structure": "a measured one from the Crystallography Open Database"}, "ground_state": {"method": "r²SCAN", "program": "our DFT code", "energy_above_hull_meV_per_atom": 0, "magnetic_order": "none"}, "notes_on_the_results": {"notes": ["Aligned by the mean electrostatic potential, HSE06's valence-band top lies 0.66 eV below r²SCAN's, and its conduction-band bottom 0.11 eV above r²SCAN's, whose gap is 1.52 eV with the supercell's settings. Unless it is said below, a deep level stays put while those edges move, so its depth changes by that edge's shift.", "At a charge of +1, it has 2 O at 1.83 Å, and one Cu atom has moved 2.8 Å away from it. At a charge of 0, with one unpaired electron and 61% of the atoms' spin on seven Cu, it has 2 O at 1.84 Å, and one Cu atom has moved 2.8 Å away from it. At a charge of −1, it has 2 O at 1.86 Å, and one Cu atom has moved 2.8 Å away from it.", "From its element at 0 K, whatever else that would form, it costs 2.04 eV less.", "At a charge of 0 the defect can capture a hole from the valence-band top, which frees 1.16 eV. The atoms then move, and give 0.20 eV to phonons, so the emission peaks at 0.96 eV. Of that relaxation, 0.09 eV is the correction for the cell's size, mostly for the ions' polarisation beyond it. The motion and its forces are only those within the cell. By the forces that set off that motion, the phonons' mean energy is 59 meV. That makes the band 0.26 eV wide at half its height in the cold, and 0.28 eV at 300 K. The classical barrier to capture and the Huang–Rhys factor are too sensitive to the small forces that were left on the initial structure to be given. Any error in HSE06's gap passes into these energies. Stiff modes rule the phonons' mean energy, so a Huang–Rhys factor made from it would be a lower bound. In our tests in GaN, this method's emission peaks were 0.15 to 0.9 eV too low.", "At a charge of −1 the defect has more electrons than its kind usually holds. The extra electrons may be trapped on the host's atoms beside it, and no run shows whether they would be lower if trapped far away. At charges of +1 and −1, three of the structures began with this Li exchanged with a nearby Cu. Low-lying results were relaxed at neighbouring charges too. The promising ones were relaxed with r²SCAN too, and were to count only where they lay over 0.05 eV below the best other structure. In VASP's runs with r²SCAN, those led to a lower structure than the rest of the search did, by 0.24 eV at +1, 1.14 eV at 0 and 2.08 eV at −1. At +1, 0 and −1 this Li has taken the place of one Cu, and lies 0.04 to 0.12 Å from that site. So the defect is there really Li on Cu's site, with an interstitial Cu 2.65 to 2.87 Å away. At +1 that Cu has 7 Cu at 2.53 to 2.59 Å and 5 Li at 2.87 to 3.06 Å. No barrier between the forms was calculated, so a higher one may persist, with other levels. Once this Li has the site of one Cu, and that atom lies about 3.2 Å away or more, the two are taken as separate defects, and aren't counted here. In PBEsol such a pair lies below the structure that is counted, by about 0.1 eV at +1, with the Cu 4.1 Å away. So there, and perhaps at other charges, the defect is only metastable. Once it has parted, its energies, levels and stable charges would be those two defects', and not these.", "A charge more negative than 0 would be unusual for this defect, and isn't counted. Whether a charge more negative than 0 is stable isn't known, since that turns on an energy that this method can't give.", "These numbers aren't settled, and are only for information. With the Fermi level at the valence-band top, the formation energy came out at 3.36 eV at a charge of −1. Counted from the valence-band top, the runs put the level (0/−1) at 1.81 eV."], "on_the_method": {"known_error": "This sort of defect wasn't checked systematically, but donors' levels deeper than 0.1 eV were 0.4 eV from measured ones on average, and anion vacancies' 0.6 eV; formation energies were 0.5 eV off for Schottky and Frenkel pairs, nearly all in halides, and a like calculation of neutral oxygen vacancies was 0.8 eV off."}}, "run_times": {"this_property": ["Our DFT code, r²SCAN single point (12 atoms, 81 k-points): 9 s on 4 vCPUs (AMD EPYC).", "Our DFT code, HSE06 single point with band energies (12 atoms, 192 k-points, bands at 2 k-points): 51 s on 16 vCPUs (AMD EPYC).", "Our DFT code, r²SCAN single point with band energies (12 atoms, 192 k-points, bands at 4 k-points): 8 s on 4 vCPUs (AMD EPYC).", "Our DFT code, r²SCAN DFPT Γ-point phonons, permittivity and Born charges with their ground state (12 atoms, 160 k-points, further k-points of its own for the field's response): 24 s on 16 vCPUs (AMD EPYC).", "pydefect, finite-size charge corrections, 14 runs: 2 to 4 s each on 4 vCPUs, summing to 44 s.", "Its runs, timed or not, include those on the perfect crystal, and any on an element, but not those behind its hull of competing phases."]}}